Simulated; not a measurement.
{"formula": "Na6PbBr8", "space_group": "Fm-3m", "property": "orbital make-up of the electronic states", "method": {"name": "r²SCAN+rVV10, with Löwdin's projections of the states", "program": "our DFT code", "known_error": "In our tests on 61 crystals, our DFT code and VASP agreed within 0.05 eV on a centre and 1 point on a share nine times in ten, but another choice of orbitals often changes a share by 10 to 60% of itself, and typically moves a centre by 0.1 eV, or by 0.3 for an early metal's d and 0.7 for a metal's p."}, "notes": ["Our DFT code projects the states on free atoms' orbitals, made orthogonal by Löwdin's method, and our own script averages over energy, so counts and shares are approximate.", "A shell's centre is the mean energy of the middle 80% of its filled states, over all its element's atoms, and its marks are the means around their 10% and 90% points. Its count includes its share of the bonds, so a formally empty shell has one too.", "Energies are from the valence-band top, and states are counted down to −17 eV. A shell may have gaps between its marks, so its centre is a mean and needn't be a level. Weight in a distant band can pull a mark far out, and the centre too.", "The shares of the highest filled and the lowest empty state are means over any states that are degenerate with them. Those within 0.3 eV can differ, since a flatter band nearby can outweigh that state.", "The rest of the states lies in shells that aren't named, such as most elements' outer s, or in no orbital, as between the atoms. Most metals' empty p shells aren't projected on, so their neighbours' counts and shares take in part of that weight.", "These states are calculated without spin–orbit coupling, which would split Br 4p and Pb 6p.", "The remaining notes are on the crystal's structure and ground state.", "Without spin–orbit coupling, the gap in r²SCAN+rVV10 of a halide of Tl or Pb is typically about 10% too narrow.", "With spin–orbit coupling a gap in r²SCAN+rVV10 is usually too narrow, so it needn't be nearer the real one than the gap without."], "values": {"filled_shells": {"Pb 6s": {"electrons_per_atom": 2.0, "centre_eV": -6.28, "lower_mark_eV": -7.5, "upper_mark_eV": -0.2}, "Pb 6p": {"electrons_per_atom": 1.5, "centre_eV": null, "lower_mark_eV": null, "upper_mark_eV": -1.8}, "Br 4p": {"electrons_per_atom": 5.6, "centre_eV": -1.73, "lower_mark_eV": -2.7, "upper_mark_eV": -1.0}}, "shares_within_0.3_eV_of_the_valence_band_top_percent": {"Br 4p": 81, "Pb 6s": 18, "the rest": 1}, "shares_within_0.3_eV_of_the_conduction_band_bottom_percent": {"Pb 6p": 63, "Br 4p": 17, "the rest": 20}, "shares_of_the_highest_filled_state_percent": {"Br 4p": 81, "Pb 6s": 18, "the rest": 1}, "shares_of_the_lowest_empty_state_percent": {"Pb 6p": 63, "Br 4p": 16, "the rest": 20}}, "structure": {"cell": {"a": 11.863}, "sites": [["Na", "24d", 0, 0.25, 0.25], ["Pb", "4a", 0, 0, 0], ["Br", "8c", 0.25, 0.25, 0.25], ["Br", "24e", 0.2538, 0, 0]], "relaxed_in": "r²SCAN+rVV10", "starting_structure": "a calculated one from the Alexandria database"}, "ground_state": {"method": "r²SCAN+rVV10", "program": "our DFT code", "energy_above_hull_meV_per_atom": 13, "magnetic_order": "none"}, "notes_on_the_results": {"notes": ["Part of Pb 6p lies far down, among the s bands, which pull its lower mark down to −13.3 eV, and can pull its centre too, which comes out at −3.56 eV, so neither is given as a value."]}, "run_times": {"this_property": ["Our DFT code, r²SCAN+rVV10 single point with density of states (15 atoms, 4×4×4 k-mesh, 8×8×8 k-mesh for the density of states): 18 s on 16 vCPUs (Intel Xeon)."]}}